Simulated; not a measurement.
{"formula": "Sr2NiO3Cl", "space_group": "P4/nmm", "property": "electric field gradients and quadrupole couplings", "method": {"name": "r²SCAN+U (U = 2.4 eV on Ni)", "program": "our DFT code", "known_error": "In our tests on 74 crystals, none a known magnet or with a U, 83 quadrupole couplings lay typically 10% from the measured ones, but small ones can be far off, and in four salts with nearly degenerate d orbitals Fe's Mössbauer splittings were mostly 1.6 to 3 times too large."}, "notes": ["The gradients are for atoms at rest. Vzz is the tensor's principal value of largest size. A coupling is the size of eQVzz/h, for the isotope's tabulated quadrupole moment Q (Stone, IAEA, INDC(NDS)-0833, 2021). A site's number counts its element's sites in the structure's order.", "The gradient at Ni is less sure than the known error says. In our repeats of gradients over 0.3 × 10²¹ V/m² that passed our other checks, our DFT code's and VASP's sizes differed by over a quarter at 17 of 48 sites of Ni and 12 of 44 of Ir, against 4% of all others.", "The gradients are those of the magnetic state, whose order, uneven filling of the orbitals or slight distortion can give a site a gradient or an asymmetry that the structure's symmetry forbids. Where it makes a site's atoms differ, the largest is given. An NQR line leaves out the hyperfine field of that order, which would split it.", "The remaining notes are on the crystal's structure and ground state.", "r²SCAN+U can choose the wrong magnetic order, or give one to a crystal that really has none."], "caution": "Some of these results are doubtful; see the notes after them.", "values": {"sites": {"Sr1": {"Vzz_1e21_V_per_m2": -2.82, "asymmetry": 0.0, "isotope": "87Sr", "quadrupole_coupling_size_MHz": 20.8, "highest_NQR_line_MHz": 3.46}, "Sr2": {"Vzz_1e21_V_per_m2": -0.27, "asymmetry": 0.0, "isotope": "87Sr", "quadrupole_coupling_size_MHz": 1.97, "highest_NQR_line_MHz": 0.328}, "Ni": {"Vzz_1e21_V_per_m2": 0.86, "asymmetry": 0.0, "isotope": "61Ni", "quadrupole_coupling_size_MHz": 3.37, "highest_NQR_line_MHz": 1.68}, "O1": {"Vzz_1e21_V_per_m2": 9.72, "asymmetry": 0.0, "isotope": "17O", "quadrupole_coupling_size_MHz": 6.01, "highest_NQR_line_MHz": 1.8}, "O2": {"Vzz_1e21_V_per_m2": 13.4, "asymmetry": 0.38, "isotope": "17O", "quadrupole_coupling_size_MHz": 8.29, "highest_NQR_line_MHz": 2.42}, "Cl": {"Vzz_1e21_V_per_m2": 0.57, "asymmetry": 0.0, "Vzz_axis": "along c (towards a neighbouring Ni)", "isotope": "35Cl", "quadrupole_coupling_size_MHz": 1.13, "highest_NQR_line_MHz": 0.566}}}, "structure": {"origin_choice": 2, "cell": {"a": 3.857, "c": 14.491}, "sites": [["Sr", "2c", 0.25, 0.25, 0.0949], ["Sr", "2c", 0.25, 0.25, 0.339], ["Ni", "2c", 0.25, 0.25, 0.7936], ["O", "2c", 0.25, 0.25, 0.9257], ["O", "4f", 0.75, 0.25, 0.2254], ["Cl", "2c", 0.25, 0.25, 0.5789]], "relaxed_in": "r²SCAN+U (U = 2.4 eV on Ni)", "starting_structure": "a calculated one from the Materials Project"}, "ground_state": {"method": "r²SCAN+U", "program": "our DFT code", "energy_above_hull_meV_per_atom": 17, "magnetic_order": "ferromagnetic", "kind_of_order_is_decided_in_this_method": false}, "notes_on_the_results": {"notes": ["By Löwdin's projections, Cl's p orbital along the axis of Vzz holds 1.82 electrons, and the two across it 1.81 each on average. These counts move charge from anions to cations, so they compare only between sites with like neighbours, and to about 0.03 electron. In our tests an imbalance of under 0.2 electron followed the gradient poorly.", "At Sr1, Sr2, Ni, O1 and O2, a coarser mesh of k-points may change the gradient by up to a quarter, or by 0.04 × 10²¹ V/m² where it is small.", "The remaining notes are on the crystal's structure and ground state.", "The magnetic order is undecided, since the lowest states are too close to rank with confidence.", "The Ni ions lie on a symmetry axis and, by a rough count from the net moment, may have their d level partly filled, and no run started from a Jahn–Teller distortion that alternates from ion to ion. So r²SCAN+U could have missed a gap that needs such a distortion, or an order of the orbitals or charges.", "The electrons with a U may settle in several states, and this is the lowest that a search found in this cell.", "The crystal comes out as a metal with its U, which suits insulators: a U favours moments, and an order of charges or orbitals that would open a gap can be missed."]}, "run_times": {"this_property": ["Our DFT code, r²SCAN+U single point with electric field gradients, 2 runs (14 atoms, spin-polarised): 34 s (400 k-points) and 36 s (864 k-points) on 16 vCPUs (AMD EPYC).", "Our DFT code, r²SCAN+U single point (14 atoms, 400 k-points, spin-polarised): 38 s on 16 vCPUs (AMD EPYC).", "Together these used 29 vCPU-minutes."]}}